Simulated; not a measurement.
{"subject": "A step of wet etching: the Si–O bond of Si(CH₃)₃–OSi(OH)₃, attacked in water by HF with H₃O⁺, with 3 further water molecules", "context": "The cluster is a free molecule that stands for one site of a silylated oxide or low-k film, with no lattice to hold it. The etchant is met in acidified HF. Clusters and etchants are crossed systematically, so this needn't be a workable etch, and one step's rate isn't a film's etch rate.", "cluster_smiles": "C[Si:1](C)(C)[O:2][Si](O)(O)O", "etchant_smiles": "[FH:3].[OH3+]", "numbered_atoms": "1 is the centre, 2 leaves it, and 3 or an atom like it attacks. Protons on N, O, S and halogens are free to move, so the names are of the starting forms.", "total_charge": 1, "method": {"search": "A learned potential (OrbMol-v2), with a correction for the solvent that we fitted to DFT, searched at random for the complexes, intermediates and saddles, with protons passing directly or by way of the other molecules. It kept only paths on which the named etchant breaks the named bond, though a water may bind the centre too, and which leave the cluster's other bonds whole. So an attack by another of the molecules, on another bond or on a capping group may be faster. Most of that search ran on a quicker network that we taught to copy the potential, which then refined the lowest. All structures are closed shells, so no path by way of radicals, or of the solid's own electrons and holes, was searched.", "structures_and_vibrations": "B3LYP-D4 in PySCF, in a C-PCM continuum of water with SMD's radii (but at least 2 Å for metals), then converged the lowest candidates, followed each saddle downhill to both its ends by relaxations in short steps, and gave the vibrations, by differences of its forces. Its basis is def2-SVP on H to F, and def2-TZVP on heavier atoms without the main groups' f functions, with diffuse functions on N, chalcogens and halogens. Every structure, vibration and energy here is from DFT or beyond. ", "energies": "Final energies are single points by PySCF, in the def2-TZVPD basis with density fitting, in SMD's continuum of water at 25 °C, with SMD18's radii for Br and I and at least 2 Å for each metal. Elements past Kr have def2's scalar-relativistic core potentials, and there is no other relativity, no spin–orbit coupling and no counterpoise correction. The second continuum is C-PCM, with 1.2 times the van der Waals radii (1.32 Å for H, and at least 2.4 Å for metals) and no surface tensions. The values in a vacuum are on the same structures. There most ions with two or more negative charges don't bind their last electrons, which only the basis holds in. CCSD(T) is a composite estimate of its basis limit in a vacuum, with ωB97M-V's solvation energy added: Hartree–Fock in quadruple zeta, MP2's correlation extrapolated from triple and quadruple zeta (both by PySCF), and Psi4's DLPNO-CCSD(T) less its local MP2 in triple zeta, with its normal cut-offs, but for a tight one on pairs and looser ones on triples. The bases are jun-cc-pV(n+d)Z for H, B to F and Al to Cl, cc-pwCVnZ for the d block, and aug-cc-pwCVnZ less its highest diffuse shell for the heavier p block, with core potentials from Cu on. The d block's outer cores and the heavier p block's d shells are correlated, and other cores are frozen. On 14 small reactions of ours, the local approximation was 0.014 eV (0.6% of their mean size) from canonical CCSD(T) on average, and at most 0.04 eV (3%), and bound every complex a little too weakly.", "charges_and_bond_orders": "Charges, Wiberg's bond orders (both in intrinsic atomic orbitals) and frontier levels are ωB97M-V's in SMD. Atoms are numbered by their lines in that point's own structure, and angles are in degrees.", "free_energies": "A free energy adds to each method's energy the zero-point and thermal terms of a rigid rotor and harmonic oscillator, with Grimme's free-rotor entropy for soft modes, at 1 mol/L. Each state is the lowest arrangement that was found for it, with no symmetry number or entropy of conformers, so values are for one bond. Changes of conformer and of hydrogen bonds, the moves of protons away from an intermediate's centre or within the reactants' and products' complexes, and a metal's uptake of water are all taken to be fast.", "barriers_and_rates": "The barrier is the largest rise in free energy along the path, from the separate reactants, their complex, or any intermediate that is reached before that rise's top. B3LYP-D4, with estimated thermal terms, judges which minima off the path are so reached. But where such a minimum seemed deep enough to raise the barrier, and its way in lay within about 30 kJ/mol of that top, ωB97M-V at 25 °C settles it for all methods. Every method's barrier is along the path that is lowest by ωB97M-V, which needn't be its own lowest. Rates are Eyring's, with no tunnelling or recrossing. The continuum is that of pure water at 25 °C at every temperature, which is a rough stand-in for a hot or concentrated bath, and its own entropy is counted in the energy. Bringing molecules together costs a gas's entropy here, so a barrier from the separate reactants probably grows too fast with temperature, by roughly 15 kJ/mol in 100 K, and these rates give no reliable activation energy."}, "known_errors": "These calculations missed their check against measurements, in every method. On 31 measured rates of molecules in water, ωB97M-V's barriers are 13 kJ/mol (17%) off on average, which is over a hundredfold in rate. It orders 49 of 53 clearly different pairs of molecules' rates rightly, but its differences are about as far off as the measured ones are large. Against 19 etch rates of Si, Ge and their compounds, each taken as one site's barrier, it's 27 kJ/mol (30%) off, and orders only 16 of 21 clear pairs rightly, so it doesn't predict selectivities. Its 22 activation energies are 30 kJ/mol (51%) too low on average. No molecule tested an oxidation, fluoride's attack on Si, or any bond of Si or Ge but Si–O, and nothing tested HfO₂, ZrO₂, a low-k film or any III–V compound but AlN. For Si–O bonds, ωB97M-V's barriers are 13 kJ/mol (19%) too high on average for four methylsiloxanes with H₃O⁺ and OH⁻, but 30 (30%) too low against six etch rates of silica. In our own tests, three new searches in place of the one, with an earlier and less thorough way of following them up, moved 102 barriers by 4 kJ/mol (6%) on average, 13 of them by over 10, and by at most 26. Converging and vibrating the structures again in a triple-zeta basis on every atom moved 21 smaller cases' barriers by 1.2 kJ/mol (1.4%) on average, and by at most 4. The forces leave out the grid's response. Adding it, on a finer grid, moved 34 structures' free energies by 0.3 kJ/mol on average (0.4% of a typical barrier), and by at most 3.", "separate_reactants": {"about": "The zero of every level is the cluster alone at 1 mol/L, and the etchant together with its waters at 1 mol/L, each in the continuum. That leaves out the coming together of HF and H₃O⁺ from a dilute bath, whose free energy is +21 kJ/mol by ωB97M-V at 1 mol/L, from three waters round each.", "cluster": {"centre": "Si2", "centre's_charge": 1.6, "centre's_neighbours": [{"atoms": "Si2–O5", "group": "O(Si), which leaves", "length_ang": 1.676, "bond_order": 0.69, "charge": -1.01, "hydrogen_bonds_accepted": 0}, {"atoms": "Si2–C1", "group": "CH₃", "length_ang": 1.861, "bond_order": 0.84, "charge": -0.91, "angle_from_the_leaving_atom": 106}, {"atoms": "Si2–C3", "group": "CH₃", "length_ang": 1.864, "bond_order": 0.83, "charge": -0.92, "angle_from_the_leaving_atom": 108}, {"atoms": "Si2–C4", "group": "CH₃", "length_ang": 1.864, "bond_order": 0.83, "charge": -0.92, "angle_from_the_leaving_atom": 108}], "highest_filled_eV": -10.325, "lowest_empty_eV": 0.655, "imaginary_modes_counted_as_real_per_cm": ["32i"]}, "etchant_with_its_waters": {"molecules": "HF + H₃O⁺ + 3 H₂O", "highest_filled_eV": -12.274, "imaginary_modes_counted_as_real_per_cm": ["30i"]}}, "mechanism": "direct: no adduct of the new group was found to lie on the path", "lowest_path_found": [{"point": "the reactants' complex", "molecules": "Si₂C₃H₁₂O₄ + HF + H₃O⁺ + 3 H₂O", "free_energy_at_25_C_kJ_per_mol": {"ωB97M-V": 23.9, "PBE0-D3(BJ)": 18.3, "r²SCAN-D4": 19.5, "LC-ωPBE-D3(BJ)": 24.3, "ωB97M-V in C-PCM": 27.0}, "energy_without_thermal_terms_by_ωB97M-V_kJ_per_mol": -45.7, "centre": "Si2", "centre's_charge": 1.58, "centre's_neighbours": [{"atoms": "Si2–O5", "group": "O(Si), which leaves", "length_ang": 1.701, "bond_order": 0.65, "charge": -0.99, "hydrogen_bonds_accepted": 1}, {"atoms": "Si2–C1", "group": "CH₃", "length_ang": 1.859, "bond_order": 0.84, "charge": -0.91, "angle_from_the_leaving_atom": 106}, {"atoms": "Si2–C3", "group": "CH₃", "length_ang": 1.858, "bond_order": 0.85, "charge": -0.91, "angle_from_the_leaving_atom": 106}, {"atoms": "Si2–C4", "group": "CH₃", "length_ang": 1.862, "bond_order": 0.85, "charge": -0.91, "angle_from_the_leaving_atom": 108}], "imaginary_modes_counted_as_real_per_cm": ["22i"]}, {"point": "saddle 1", "what": "Between the two ends of its descents, Si2–F10 forms, Si2–O5 breaks, H27 moves from F10 to O11, H29 moves from O11 to O12 and H30 moves from O13 to O5.", "unstable_mode_per_cm": "271i", "that_mode_mostly_changes": ["F10–H27", "O11–H27", "Si2–F10"], "free_energy_at_25_C_kJ_per_mol": {"ωB97M-V": 90.8, "PBE0-D3(BJ)": 99.9, "r²SCAN-D4": 95.6, "LC-ωPBE-D3(BJ)": 97.5, "ωB97M-V in C-PCM": 96.1}, "energy_without_thermal_terms_by_ωB97M-V_kJ_per_mol": 22.5, "centre": "Si2", "centre's_charge": 1.52, "centre's_neighbours": [{"atoms": "Si2–O5", "group": "OH(Si), which leaves", "length_ang": 1.93, "bond_order": 0.4, "charge": -0.86, "hydrogen_bonds_accepted": 0}, {"atoms": "Si2–C1", "group": "CH₃", "length_ang": 1.871, "bond_order": 0.87, "charge": -0.87, "angle_from_the_leaving_atom": 94}, {"atoms": "Si2–C3", "group": "CH₃", "length_ang": 1.869, "bond_order": 0.87, "charge": -0.88, "angle_from_the_leaving_atom": 92}, {"atoms": "Si2–C4", "group": "CH₃", "length_ang": 1.86, "bond_order": 0.88, "charge": -0.89, "angle_from_the_leaving_atom": 96}, {"atoms": "Si2–F10", "group": "F", "length_ang": 2.177, "bond_order": 0.21, "charge": -0.58, "hydrogen_bonds_accepted": 1, "angle_from_the_leaving_atom": 174}], "other_changing_bonds": [{"atoms": "O5–H30", "length_ang": 1.059, "bond_order": 0.59}, {"atoms": "F10–H27", "length_ang": 1.177, "bond_order": 0.38}, {"atoms": "O11–H27", "length_ang": 1.177, "bond_order": 0.45}, {"atoms": "O13–H30", "length_ang": 1.445, "bond_order": 0.23}]}, {"point": "the products' complex", "molecules": "SiC₃H₉F + SiH₄O₄ + H₃O⁺ + 3 H₂O", "free_energy_at_25_C_kJ_per_mol": {"ωB97M-V": 9.9, "PBE0-D3(BJ)": 11.2, "r²SCAN-D4": 10.6, "LC-ωPBE-D3(BJ)": 17.6, "ωB97M-V in C-PCM": 15.0}, "energy_without_thermal_terms_by_ωB97M-V_kJ_per_mol": -61.5, "centre": "Si2", "centre's_charge": 1.64, "centre's_neighbours": [{"atoms": "Si2–O5", "group": "OH(Si), which leaves", "length_ang": 3.932, "bond_order": 0, "charge": -0.89, "hydrogen_bonds_accepted": 1}, {"atoms": "Si2–C1", "group": "CH₃", "length_ang": 1.854, "bond_order": 0.85, "charge": -0.92}, {"atoms": "Si2–C3", "group": "CH₃", "length_ang": 1.853, "bond_order": 0.85, "charge": -0.91}, {"atoms": "Si2–C4", "group": "CH₃", "length_ang": 1.853, "bond_order": 0.85, "charge": -0.92}, {"atoms": "Si2–F10", "group": "F", "length_ang": 1.68, "bond_order": 0.56, "charge": -0.56, "hydrogen_bonds_accepted": 2}]}], "barrier": {"at_25_C_kJ_per_mol": {"ωB97M-V": 90.8, "PBE0-D3(BJ)": 99.9, "r²SCAN-D4": 95.6, "LC-ωPBE-D3(BJ)": 97.5, "ωB97M-V in C-PCM": 96.1}, "range_over_the_methods_kJ_per_mol": 9.1, "that_range_as_percent_of_ωB97M-V's_barrier": 10, "by_ωB97M-V_it_runs": "from the separate reactants to saddle 1", "its_parts_by_ωB97M-V_kJ_per_mol": {"energy_in_a_vacuum": -38.0, "the_continuum": 60.4, "zero_point_energy": 10.8, "thermal_enthalpy": -0.6, "minus_T_times_entropy": 58.2}, "the_same_rise_by_the_structures'_B3LYP-D4_kJ_per_mol": 102.1}, "rates": [{"celsius": 25, "barrier_by_ωB97M-V_kJ_per_mol": 90.8, "log10_of_the_rate_per_second_with_1_mol_per_L_of_etchant_with_its_parts_together": {"ωB97M-V": -3.1, "PBE0-D3(BJ)": -4.7, "r²SCAN-D4": -4.0, "LC-ωPBE-D3(BJ)": -4.3, "ωB97M-V in C-PCM": -4.0}}, {"celsius": 80, "barrier_by_ωB97M-V_kJ_per_mol": 101.7, "log10_of_the_rate_per_second_with_1_mol_per_L_of_etchant_with_its_parts_together": {"ωB97M-V": -2.2, "PBE0-D3(BJ)": -3.5, "r²SCAN-D4": -2.9, "LC-ωPBE-D3(BJ)": -3.2, "ωB97M-V in C-PCM": -3.0}}], "net_reaction": {"about": "That bond's reaction with the neutral reagent, between separate molecules in the continuum with no explicit water, each at 1 mol/L but for water, which is pure. Against eight measured equilibria, ωB97M-V's net reactions are 28 kJ/mol (109%) too favourable for the four in which HF replaces a borate's OH, and 6 (47%) off on average for the rest. Against the NBS tables (Wagman et al., J. Phys. Chem. Ref. Data 11, Suppl. 2, 1982), ωB97M-V in SMD hydrates a lone HF 14 kJ/mol (43%) too weakly, and a water 4 kJ/mol (16%) too strongly, which by itself makes the side with HF too high.", "smiles": "C[Si](C)(C)O[Si](O)(O)O + F >> C[Si](C)(C)F + O[Si](O)(O)O", "free_energy_at_25_C_kJ_per_mol": {"ωB97M-V": -38.7, "PBE0-D3(BJ)": -36.5, "r²SCAN-D4": -41.7, "LC-ωPBE-D3(BJ)": -35.2, "CCSD(T)": -36.7, "ωB97M-V in C-PCM": -35.7}, "energy_without_thermal_terms_by_ωB97M-V_kJ_per_mol": -29.1}, "starts_in_the_search": 9180, "series": ["Si–OSi(OH)₃, with OH or CH₃ on the centre, in which what changes is the number of CH₃ groups on the centre", "Si(CH₃)₃–OSi(OH)₃ with each etchant"], "structures_ang": {"the separate cluster": ["C 0.528 1.488 2.069", "Si 0.647 0.422 0.548", "C 1.447 1.340 -0.864", "C 1.530 -1.180 0.903", "O -0.928 0.057 0.106", "Si -1.859 -0.747 -0.932", "O -2.754 -1.910 -0.203", "O -0.844 -1.360 -2.069", "O -3.027 0.198 -1.583", "H 0.018 0.955 2.888", "H -0.031 2.415 1.860", "H 1.535 1.771 2.421", "H 0.890 2.262 -1.099", "H 1.481 0.718 -1.773", "H 2.481 1.623 -0.605", "H 1.024 -1.739 1.708", "H 1.561 -1.822 0.007", "H 2.569 -0.990 1.221", "H -2.290 -2.606 0.285", "H -1.220 -1.874 -2.798", "H -2.757 0.979 -2.088"], "the reactants' complex": ["C 1.157 -0.748 -2.300", "Si 1.151 -1.642 -0.669", "C 2.857 -1.804 0.050", "C 0.272 -3.280 -0.766", "O 0.285 -0.652 0.410", "Si -1.228 -0.540 0.992", "O -1.323 -1.596 2.230", "O -2.358 -0.809 -0.169", "O -1.541 1.008 1.428", "F 0.901 3.155 -0.784", "O -1.578 2.753 -0.562", "O -2.417 1.066 -2.257", "O 1.673 1.711 0.906", "O 0.168 2.264 3.092", "H 1.730 -1.315 -3.053", "H 1.618 0.248 -2.198", "H 0.131 -0.615 -2.678", "H 3.337 -0.818 0.158", "H 2.822 -2.282 1.043", "H 3.491 -2.422 -0.607", "H -0.749 -3.169 -1.168", "H 0.822 -3.963 -1.434", "H 0.205 -3.755 0.226", "H -2.149 -1.678 2.730", "H -2.516 -1.714 -0.480", "H -0.979 1.443 2.123", "H 1.262 0.832 0.722", "H -0.593 2.953 -0.717", "H -1.612 2.159 0.252", "H -3.315 1.241 -2.582", "H -1.925 2.151 -1.334", "H -2.502 0.312 -1.630", "H 1.252 2.002 1.757", "H 1.292 2.469 0.025", "H -0.049 3.186 3.307", "H 0.409 1.848 3.936"], "saddle 1": ["C 1.648 -0.593 -0.280", "Si -0.113 -1.203 -0.115", "C -1.484 -0.991 -1.368", "C -0.436 -2.452 1.225", "O -0.700 0.327 0.905", "Si -0.927 1.887 0.337", "O -2.406 2.079 -0.301", "O -0.683 2.906 1.565", "O 0.058 2.119 -0.948", "F 0.606 -2.773 -1.441", "O 1.064 -1.796 -3.532", "O 0.781 0.814 -3.464", "O -0.553 0.135 3.396", "O 1.038 2.350 3.578", "H 1.867 0.194 0.455", "H 2.340 -1.431 -0.107", "H 1.852 -0.194 -1.284", "H -1.615 -1.898 -1.973", "H -2.425 -0.793 -0.832", "H -1.304 -0.150 -2.052", "H 0.296 -2.348 2.042", "H -0.364 -3.475 0.830", "H -1.443 -2.312 1.648", "H -3.190 1.855 0.222", "H -0.005 2.747 2.271", "H 0.986 2.340 -0.775", "H 0.829 -2.298 -2.494", "H 0.447 -2.141 -4.199", "H 0.923 -0.792 -3.494", "H -0.646 0.209 1.956", "H 0.183 1.138 -4.156", "H 0.444 1.204 -2.631", "H 0.086 0.845 3.645", "H -0.149 -0.703 3.671", "H 1.016 2.951 4.340", "H 1.978 2.246 3.357"], "the products' complex": ["C 0.529 2.925 0.114", "Si 1.955 1.817 -0.302", "C 2.067 1.397 -2.104", "C 3.565 2.371 0.428", "O 0.195 -1.659 -0.841", "Si -0.411 -2.962 -0.043", "O 0.396 -4.334 -0.403", "O -0.420 -2.713 1.560", "O -1.955 -3.199 -0.541", "F 1.600 0.365 0.464", "O -0.547 -0.067 2.226", "O -2.605 0.416 0.681", "O -1.625 0.259 -1.665", "O -3.956 -1.750 0.688", "H 0.439 3.064 1.204", "H 0.674 3.917 -0.346", "H -0.417 2.507 -0.265", "H 1.111 1.000 -2.482", "H 2.313 2.302 -2.683", "H 2.854 0.648 -2.289", "H 3.478 2.523 1.516", "H 3.872 3.328 -0.027", "H 4.362 1.633 0.239", "H 0.832 -1.074 -0.386", "H -0.503 -1.790 1.902", "H -2.143 -3.504 -1.442", "H 0.275 0.254 1.809", "H -1.825 0.290 1.312", "H 1.357 -4.366 -0.281", "H -0.542 0.268 3.136", "H -2.213 0.423 -0.276", "H -3.182 -0.439 0.743", "H -1.159 1.056 -1.964", "H -0.924 -0.416 -1.511", "H -3.319 -2.370 0.262", "H -4.130 -2.118 1.569"]}, "run_times": ["search by a learned potential (OrbMol-v2) plus a model of solvation (36 atoms): 899 s on 32 vCPUs (AMD EPYC).", "convergence of saddles, with the descents to their ends, by B3LYP-D4 in C-PCM water, in PySCF, 3 runs (36 atoms): 1,207 to 2,222 s each on 16 vCPUs (AMD EPYC).", "relaxation of the lowest candidates by B3LYP-D4 in C-PCM water, in PySCF, 2 runs (36 atoms): 759 to 930 s each on 16 vCPUs (AMD EPYC).", "vibrations by B3LYP-D4 in C-PCM water, in PySCF, 3 runs (36 atoms): 933 to 1,131 s each on 32 vCPUs (AMD EPYC, Intel Xeon).", "search by a learned potential (OrbMol-v2) plus a model of solvation, 3 runs (14 to 21 atoms): 19 to 392 s each on 16 vCPUs (AMD EPYC, Intel Xeon).", "relaxation of the lowest candidates by B3LYP-D4 in C-PCM water, in PySCF (21 atoms): 327 s on 8 vCPUs (AMD EPYC).", "vibrations by B3LYP-D4 in C-PCM water, in PySCF (21 atoms): 338 s on 16 vCPUs (AMD EPYC).", "relaxation of the lowest candidates by B3LYP-D4 in C-PCM water, in PySCF, 4 runs (2 to 15 atoms): 12 to 165 s each on 4 vCPUs (AMD EPYC, Intel Xeon).", "vibrations by B3LYP-D4 in C-PCM water, in PySCF, 4 runs (2 to 15 atoms): 7 to 311 s each on 4 vCPUs (AMD EPYC).", "search by a learned potential (OrbMol-v2) plus a model of solvation, 2 runs (2 to 9 atoms): 11 to 208 s each on 4 vCPUs (AMD EPYC).", "def2-TZVPD single points in PySCF, in four functionals in SMD water, and in ωB97M-V also in C-PCM and a vacuum, 3 runs (36 atoms): 1,125 to 1,194 s each on 8 vCPUs (Intel Xeon).", "def2-TZVPD single points in PySCF, in four functionals in SMD water, and in ωB97M-V also in C-PCM and a vacuum, 5 runs (2 to 21 atoms): 11 to 441 s each on 4 vCPUs (AMD EPYC, Intel Xeon)."]}